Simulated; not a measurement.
{"formula": "Y3As2S", "space_group": "Immm", "property": "phonon-limited electrical resistivity", "method": {"name": "Harmonic phonons and their coupling to the electrons by linear response in r²SCAN, without spin–orbit coupling, and then the Boltzmann equation, whose result our own script scales to the converged plasma energy", "program": "dft", "known_error": "In our tests it gave 0.35 to 1.6 times the measured resistivities of 37 compounds, and typically 0.85 times."}, "notes": ["The mesh of phonons stands for a supercell 12 Å wide. The electrons' smearing of 0.4 eV, with which the phonons were calculated, can hide a weak charge-density wave. For the sums over the Fermi surface, the phonons and their coupling were interpolated onto a much denser mesh.", "The resistivity that is given without an axis is the inverse of the conductivity's mean over directions, the mean free path is a mean too, and the plasma energy a root mean square.", "In our tests on 20 superconductors, λ in r²SCAN was typically 1.5 times the value inferred from experiment."], "caution": "Some of these results are doubtful; see the notes after them.", "values": {"resistivity_300K_microohm_cm": 17, "resistivity_by_axis_300K_microohm_cm": {"a": 17, "b": 16, "c": 17}, "resistivity_rise_300K_percent_per_K": 0.37, "resistivity_77K_microohm_cm": 2.2, "resistivity_of_8nm_wire_along_best_of_three_axes_300K_microohm_cm": 33, "current_weighted_mean_free_path_300K_nm": 13, "drude_lifetime_300K_fs": 16, "electronic_thermal_conductivity_by_wiedemann_franz_300K_W_per_m_K": 44, "plasma_energy_eV": 4.3, "plasma_energy_by_axis_eV": {"a": 4.2, "b": 4.4, "c": 4.3}, "root_mean_square_fermi_speed_1e6_m_per_s": 0.83, "states_of_both_spins_at_fermi_level_per_eV_per_atom": 0.24, "electron_phonon_coupling_lambda": 0.23, "transport_electron_phonon_coupling": 0.28, "phonon_energy_below_which_half_of_the_transport_coupling_lies_meV": 20, "phonon_energy_below_which_half_of_the_resistivity_at_77K_lies_meV": 18}, "structure": {"cell": {"a": 4.057, "b": 5.728, "c": 12.144}, "sites": [["Y", "2a", 0, 0, 0], ["Y", "4i", 0, 0, 0.3329], ["As", "4j", 0.5, 0, 0.1665], ["S", "2d", 0.5, 0, 0.5]], "relaxed_in": "r²SCAN", "starting_structure": "a calculated one from the Alexandria database"}, "ground_state": {"method": "r²SCAN", "program": "dft", "energy_above_hull_meV_per_atom": 0, "magnetic_order": "none"}, "notes_on_the_results": {"notes": ["In μΩ cm, the resistivity is 1207 times the transport coupling, λ_tr, over the square of the plasma energy in eV, times 0.94 for how fully 300 K excites the phonons, and times 0.98 for the rest: the current favours the states that scatter least, and the bands change within kT of the Fermi level. The rise with temperature and the value at 77 K are by Ziman's formula, which at 77 K lay 10 to 80% above the full Boltzmann equation in our tests.", "The wire is a square one along b, the best of three directions at right angles, whose walls scatter every electron diffusely. Wires in other directions may differ: in our two tests on cubic metals, they gave up to 7% more in NiAl, and about twice as much in ReO₃.", "The mean free path isn't scaled to the converged plasma energy, and its convergence with the mesh for the Fermi surface wasn't checked. With an eighth of the points on the mesh for the Fermi surface, the resistivity comes out within 1%, and the wire's differs by 1%. The full mesh's density of states is within 3% of the converged one. The phonons' own mesh wasn't refined. The phonons were calculated directly at none of the wavevectors that would double the primitive cell, so an instability there could be missed."]}, "run_times": {"this_property": ["r²SCAN single point, 2 runs (6 atoms): 8 s (64 k-points) and 13 s (576 k-points) on 4 vCPUs (Intel Xeon).", "r²SCAN relaxation (6 atoms, 243 k-points, 3 steps): 19 s on 4 vCPUs (Intel Xeon).", "r²SCAN DFPT electron–phonon coupling with its ground state, Boltzmann resistivity and Eliashberg equations (6 atoms, 243 k-points, 9-point q-mesh, 4,608-point fine k- and q-mesh): 17 min on 60 vCPUs (Intel Xeon).", "Together these used 17 vCPU-hours."]}}